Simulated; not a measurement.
{"formula": "CuCrO4", "space_group": "C2/c", "property": "band gap and magnetic moments under pressure", "method": {"name": "r²SCAN, from cells of slightly less and more volume with the shape and atoms relaxed, at 0 K", "program": "dft", "known_error": "In our tests of r²SCAN on nine mostly stiff crystals without moments, the gap's dE/d ln V was on average 1.0 eV from the measured one and its dE/dP 7 meV per GPa, though a soft crystal's error per GPa can be many times that, and those tests say nothing of a magnet's slopes."}, "notes": ["The remaining notes are on the crystal's structure and ground state.", "r²SCAN can choose the wrong magnetic order, or give one to a crystal that really has none."], "caution": "Some of these results are doubtful; see the notes after them.", "structure": {"cell": {"a": 8.544, "b": 4.722, "c": 8.626, "beta": 90.81}, "sites": [["Cu", "4c", 0.25, 0.25, 0], ["Cr", "4e", 0, 0.0272, 0.25], ["O", "8f", 0.0586, 0.2286, 0.1063], ["O", "8f", 0.1454, 0.174, 0.8109]], "relaxed_in": "r²SCAN", "starting_structure": "a calculated one from the Open Quantum Materials Database"}, "values": {"gap_slope_with_pressure_meV_per_GPa": 40.4, "gap_slope_with_log_volume_eV": -0.46, "least_direct_gap_slope_with_log_volume_eV": -0.4, "log_moment_slope_with_log_volume": 0.03, "hydrostatic_bulk_modulus_GPa": 11.5}, "ground_state": {"method": "r²SCAN", "program": "dft", "energy_above_hull_meV_per_atom": 51, "band_gap_eV": 0.98, "magnetic_order": "antiferromagnetic"}, "notes_on_the_results": {"notes": ["With 2% less and more volume (steps of 0.02 in ln V), and the shape and atoms relaxed, in the same magnetic order, the pressure changes by +0.26 and −0.20 GPa, which is a bulk modulus of 11.5 GPa. Each 1% of volume changes a by −0.09%, b by 1.11% and c by −0.02%, and the angles too.", "The r²SCAN gap changes by +9 meV when squeezed and by −9 meV when stretched, so dE/d ln V is −0.46 eV and dE/dP is 40.4 meV per GPa.", "The least direct gap changes by +8 meV when squeezed and by −8 meV when stretched, so its dE/d ln V is −0.40 eV and its dE/dP is 34.9 meV per GPa.", "The integral of the spin density's size, which is 0.17 μB per atom, changes by −0.06% when squeezed and by +0.05% when stretched, so d ln m/d ln V is 0.03.", "A slope of under 1 eV in the volume is within the method's error, so even its sign is unsure.", "The remaining notes are on the crystal's structure and ground state.", "The crystal's relaxation moved far from the starting structure.", "The crystal lies 51 meV per atom above another structure of this formula, one from our own calculations in space group C2/c too but with its atoms arranged differently.", "Another structure of this formula, one from the Materials Project in space group Cmcm, lies 39 meV per atom below the crystal.", "Without a U, the gap in r²SCAN of a compound with moments on an open d shell can be several times too narrow."]}, "run_times": {"this_property": ["r²SCAN relaxation in a fixed cell, 7 runs (24 atoms, 108 k-points, spin-polarised): from 26 s (2 steps) to 2.1 min (6 steps) on 16 vCPUs (AMD EPYC), summing to 7.4 min.", "r²SCAN single point with band energies, 3 runs (24 atoms, 108 k-points, spin-polarised): from 33 s to 38 s (both of those: bands at 58 k-points) on 16 vCPUs (AMD EPYC), summing to 1.8 min.", "Together these used 2.4 vCPU-hours."]}}